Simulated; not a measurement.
{"material": "amorphous Ta₁O₁.₅₂N₀.₆₅ on monolayer MoS₂", "family": "amorphous insulators on monolayer channels", "design": {"channel": "MoS2", "host": "Ta", "guest": null, "share": 0.5, "nitrogen": 0.3}, "what": "one periodic stack of amorphous Ta₁O₁.₅₂N₀.₆₅ and monolayer MoS₂, with two interfaces", "formula": "Mo12Ta35H8N23O57S24", "method": "A stack is periodic, with one perfect trigonal prismatic sheet of 12 formula units between the two faces of a film of the insulator. The film was melted and quenched alone by the learned potential PET-MAD, with every mass set to 25 u, and four hydrogens on each face, which extra anions balance (two H₂O in an oxide). Restraints kept it within 21 Å, the anions apart, and each hydrogen on an anion near its face. That potential, with D3's dispersion, laid the sheet on the film and set the stack's height. Then r²SCAN+rVV10 relaxed its atoms for up to about eight steps at Γ, and r²SCAN at one other k-point lined up the sheet and the film's middle by the potentials at their atoms. The insulator's edges are medians over 6 cells of the glass alone, which PET-MAD quenched and r²SCAN relaxed. They are from PBE0 with 1/ε∞ of exact exchange, in one snapshot of PET-MAD's zero-point and 300 K vibrations. The sheet is cut from the 2H crystal, as r²SCAN+rVV10 relaxes that. Its edges are the free sheet's in HSE06, each moved as spin–orbit coupling moves r²SCAN's. The code is our DFT code, but for the crystal, the spin–orbit shifts and the glass's ε∞, which are VASP's.", "check_against_measurements": {"summary": "This method failed its check, against 20 barriers for holes by photoemission on MoS₂ and WS₂ of one or more layers. A change of insulator was 1.31 eV off (root mean square), where 0.5 was allowed and predicting no change gives 1.28. The values were 1.0 eV off, and the worst, one each of TiO₂ and ZnO, 2.5 eV. Three changes of channel on silica were 0.95 eV off, against 0.57. Six conduction edges by internal photoemission were from 0.4 eV too low to 1.4 eV too high. These figures are from before hydrogen was tethered to the anions in the melt. The channel's gap, which the barrier for electrons subtracts, is unchecked, as are the density, the permittivity and the bonds.", "properties": {}}, "caveats": ["The barriers rest on the dipoles of the film's faces, which the potential and the assumed amount of hydrogen set, and the standard errors leave that out. The potential feels no long-range field, and nothing keeps a film unpolarised. So a stack's barriers are for the film's middle, between faces whose own can differ by 2 eV. An insulator that is grown on a sheet may meet it quite differently, and its screening of the sheet's gap isn't included.", "A stack has a gap if r²SCAN gives it over 0.3 eV at its one k-point. The others are averaged in, and the mean is unsound if they are the majority.", "By our own rule, a cell is partly crystallised if its cations' strongest Bragg peak is over half a perfect crystal's. Glassy ones have 0.15 to 0.4 of it, and some lie between.", "The hybrid's gaps of these glasses can miss those of real films by about 2 eV either way. Silica's is 9.9 eV against a measured 8.9 (Afanas'ev and Stesmans, 2000).", "The quick quench leaves defects in some films, such as molecules of water, or silicon with under four anions."], "this_stack": {"electron_barrier_ev": 1.164, "hole_barrier_ev": 0.563, "r2scan_gap_at_one_k_point_ev": 2.125}, "mean_of_all_stacks": {"electron_barrier_ev": 0.726, "hole_barrier_ev": 0.997, "percent_with_a_gap": 93.75}, "partly_crystallised": false, "strongest_bragg_peak_of_the_cations": 0.291, "closest_pair_across_without_hydrogen": {"atoms": "S–O", "angstrom": 2.84}, "hydrogens_on_no_anion": 0, "quench_ps": 13.8, "structure_from_learned_potential": {"lattice_angstrom": [[11.0, 0.0, 0.0], [-5.5, 9.526, 0.0], [0.0, 0.0, 26.186]], "sites_fractional": [["Mo", 0.1637, 0.6553, 0.0537], ["S", 0.8323, 0.3237, 0.9932], ["S", 0.8325, 0.3243, 0.1111], ["Mo", 0.3322, 0.9907, 0.0537], ["S", 0.9995, 0.6571, 0.9936], ["S", 0.9974, 0.6567, 0.1125], ["Mo", 0.1656, 0.1571, 0.0534], ["S", 0.8324, 0.8229, 0.9936], ["S", 0.8324, 0.8226, 0.1122], ["Mo", 0.3315, 0.4899, 0.0535], ["S", 0.9995, 0.1568, 0.9938], ["S", 0.9987, 0.1572, 0.1125], ["Mo", 0.4991, 0.8228, 0.0538], ["S", 0.1655, 0.4905, 0.9939], ["S", 0.1643, 0.4897, 0.1126], ["Mo", 0.4991, 0.3244, 0.0534], ["S", 0.1659, 0.9908, 0.9941], ["S", 0.1648, 0.9901, 0.1126], ["Mo", 0.6656, 0.6564, 0.053], ["S", 0.332, 0.3237, 0.9941], ["S", 0.3323, 0.3238, 0.1127], ["Mo", 0.8325, 0.9897, 0.053], ["S", 0.4985, 0.6566, 0.9941], ["S", 0.4993, 0.6566, 0.1127], ["Mo", 0.6653, 0.1575, 0.0528], ["S", 0.3311, 0.8211, 0.9955], ["S", 0.3318, 0.8233, 0.113], ["Mo", 0.832, 0.4908, 0.0525], ["S", 0.4986, 0.1582, 0.9941], ["S", 0.4998, 0.1583, 0.1128], ["Mo", 0.9989, 0.823, 0.0529], ["S", 0.6647, 0.4901, 0.9934], ["S", 0.6662, 0.491, 0.1124], ["Mo", 0.9992, 0.3237, 0.0528], ["S", 0.6649, 0.9896, 0.9938], ["S", 0.6658, 0.9915, 0.1125], ["O", 0.1588, 0.5069, 0.5947], ["N", 0.5492, 0.9964, 0.6492], ["N", 0.8851, 0.6722, 0.7392], ["Ta", 0.124, 0.3113, 0.3006], ["O", 0.1502, 0.244, 0.4522], ["N", 0.6003, 0.3735, 0.6573], ["O", 0.4561, 0.9852, 0.7584], ["Ta", 0.9627, 0.3919, 0.5928], ["N", 0.9394, 0.5428, 0.6394], ["O", 0.0374, 0.1045, 0.8382], ["N", 0.4181, 0.6992, 0.6276], ["Ta", 0.1329, 0.5363, 0.3796], ["O", 0.4722, 0.7759, 0.7281], ["N", 0.5037, 0.0339, 0.5384], ["O", 0.6631, 0.0608, 0.2957], ["N", 0.7493, 0.8448, 0.7536], ["Ta", 0.9739, 0.2355, 0.4666], ["Ta", 0.7879, 0.9402, 0.4303], ["O", 0.9151, 0.8682, 0.4436], ["Ta", 0.371, 0.5955, 0.6902], ["O", 0.0117, 0.4078, 0.3213], ["O", 0.4177, 0.232, 0.5032], ["O", 0.031, 0.8687, 0.6541], ["O", 0.295, 0.1065, 0.8183], ["Ta", 0.3289, 0.3358, 0.4859], ["O", 0.3651, 0.4436, 0.6447], ["O", 0.2634, 0.3438, 0.5526], ["N", 0.9559, 0.6593, 0.4583], ["N", 0.0032, 0.43, 0.4336], ["N", 0.8643, 0.0503, 0.4957], ["Ta", 0.7513, 0.0818, 0.6518], ["O", 0.79, 0.1868, 0.5865], ["Ta", 0.5842, 0.342, 0.3738], ["Ta", 0.4052, 0.286, 0.6612], ["O", 0.1888, 0.1844, 0.3217], ["Ta", 0.0925, 0.7514, 0.6317], ["O", 0.8723, 0.4536, 0.5417], ["O", 0.7731, 0.2339, 0.4793], ["O", 0.7931, 0.9297, 0.219], ["N", 0.2879, 0.8921, 0.6046], ["Ta", 0.7058, 0.7688, 0.5981], ["O", 0.3933, 0.3141, 0.4128], ["O", 0.6823, 0.4031, 0.4385], ["Ta", 0.6719, 0.6901, 0.3465], ["N", 0.4392, 0.1608, 0.3497], ["O", 0.2385, 0.4488, 0.3509], ["O", 0.8111, 0.9466, 0.6521], ["Ta", 0.7671, 0.9723, 0.2875], ["O", 0.5538, 0.6041, 0.5727], ["Ta", 0.3429, 0.0704, 0.5495], ["N", 0.212, 0.3899, 0.2358], ["O", 0.5769, 0.1607, 0.8347], ["Ta", 0.871, 0.8211, 0.7039], ["O", 0.9142, 0.7918, 0.8398], ["Ta", 0.887, 0.9329, 0.8137], ["O", 0.8775, 0.2863, 0.7961], ["Ta", 0.4644, 0.7103, 0.4551], ["O", 0.2091, 0.7732, 0.6926], ["O", 0.3108, 0.6683, 0.4145], ["N", 0.6132, 0.7212, 0.4105], ["O", 0.0274, 0.9912, 0.7524], ["Ta", 0.4436, 0.8667, 0.5859], ["O", 0.8, 0.3841, 0.7293], ["O", 0.3702, 0.9771, 0.8987], ["Ta", 0.9869, 0.3855, 0.7365], ["O", 0.1835, 0.5036, 0.7062], ["N", 0.934, 0.1604, 0.2851], ["Ta", 0.0086, 0.762, 0.3923], ["N", 0.8064, 0.3321, 0.2343], ["O", 0.5878, 0.5599, 0.84], ["O", 0.7279, 0.0728, 0.7265], ["Ta", 0.1614, 0.1853, 0.7788], ["Ta", 0.3679, 0.9719, 0.8267], ["O", 0.3489, 0.0927, 0.692], ["Ta", 0.6898, 0.0619, 0.5176], ["N", 0.828, 0.5009, 0.8367], ["O", 0.0474, 0.7311, 0.56], ["Ta", 0.9847, 0.8118, 0.5098], ["O", 0.2955, 0.3432, 0.8234], ["O", 0.4884, 0.557, 0.7363], ["N", 0.3371, 0.1765, 0.602], ["O", 0.0632, 0.2616, 0.75], ["O", 0.1853, 0.8211, 0.8171], ["Ta", 0.7795, 0.5147, 0.6798], ["O", 0.5782, 0.488, 0.3385], ["O", 0.6558, 0.9159, 0.5744], ["Ta", 0.8189, 0.2665, 0.2942], ["Ta", 0.3542, 0.5417, 0.5696], ["O", 0.5797, 0.3595, 0.7731], ["N", 0.1004, 0.6816, 0.3594], ["Ta", 0.9721, 0.6622, 0.8033], ["N", 0.4171, 0.5336, 0.4891], ["O", 0.7334, 0.3355, 0.3434], ["O", 0.6199, 0.7583, 0.2907], ["O", 0.8785, 0.1285, 0.4032], ["O", 0.85, 0.6973, 0.3497], ["N", 0.606, 0.9142, 0.464], ["O", 0.0507, 0.5565, 0.7726], ["O", 0.3207, 0.2816, 0.7319], ["O", 0.4731, 0.857, 0.831], ["O", 0.3852, 0.7204, 0.5301], ["O", 0.1592, 0.9561, 0.3953], ["Ta", 0.3811, 0.9474, 0.6903], ["N", 0.7459, 0.677, 0.6567], ["Ta", 0.4698, 0.4369, 0.7885], ["O", 0.0127, 0.3223, 0.5322], ["Ta", 0.724, 0.3217, 0.8037], ["O", 0.735, 0.958, 0.8343], ["Ta", 0.2769, 0.145, 0.3746], ["Ta", 0.858, 0.4508, 0.4705], ["O", 0.8136, 0.9116, 0.3513], ["N", 0.8377, 0.799, 0.5501], ["O", 0.9214, 0.287, 0.6643], ["Ta", 0.6214, 0.9148, 0.7702], ["O", 0.1628, 0.9798, 0.5144], ["H", 0.1686, 0.3525, 0.2012], ["H", 0.8613, 0.0016, 0.197], ["H", 0.3088, 0.4753, 0.2321], ["H", 0.7961, 0.372, 0.2012], ["H", 0.5148, 0.8588, 0.8636], ["H", 0.2926, 0.9095, 0.9191], ["H", 0.6792, 0.5719, 0.849], ["H", 0.3217, 0.1678, 0.8477]]}, "structure_after_r2scan": {"lattice_angstrom": [[11.0, 0.0, 0.0], [-5.5, 9.526, 0.0], [0.0, 0.0, 26.186]], "sites_fractional": [["Mo", 0.1756, 0.5344, 0.0493], ["S", 0.8415, 0.1998, 0.9899], ["S", 0.8436, 0.2016, 0.1096], ["Mo", 0.3434, 0.8678, 0.0504], ["S", 0.0083, 0.5336, 0.9898], ["S", 0.0092, 0.5337, 0.1092], ["Mo", 0.1757, 0.0344, 0.0497], ["S", 0.8421, 0.7003, 0.9897], ["S", 0.8413, 0.7, 0.1094], ["Mo", 0.3425, 0.3671, 0.0492], ["S", 0.0087, 0.0336, 0.9898], ["S", 0.0086, 0.0342, 0.109], ["Mo", 0.5087, 0.7004, 0.0493], ["S", 0.1755, 0.3675, 0.9895], ["S", 0.1755, 0.367, 0.1083], ["Mo", 0.5091, 0.2002, 0.05], ["S", 0.1747, 0.866, 0.9912], ["S", 0.175, 0.8672, 0.1095], ["Mo", 0.6754, 0.5341, 0.0492], ["S", 0.3428, 0.2001, 0.9898], ["S", 0.342, 0.2009, 0.1092], ["Mo", 0.8421, 0.8666, 0.0496], ["S", 0.5088, 0.5339, 0.9895], ["S", 0.5086, 0.5336, 0.1089], ["Mo", 0.6768, 0.034, 0.0506], ["S", 0.3425, 0.7021, 0.9899], ["S", 0.3424, 0.6998, 0.1094], ["Mo", 0.8424, 0.367, 0.0495], ["S", 0.5123, 0.0344, 0.9915], ["S", 0.5099, 0.0344, 0.1103], ["Mo", 0.0076, 0.6995, 0.0499], ["S", 0.6751, 0.3663, 0.9898], ["S", 0.6758, 0.368, 0.1089], ["Mo", 0.0085, 0.2005, 0.0492], ["S", 0.6759, 0.8678, 0.99], ["S", 0.6751, 0.8653, 0.1094], ["O", 0.1567, 0.539, 0.596], ["N", 0.5419, 0.0294, 0.6498], ["N", 0.8783, 0.7043, 0.7404], ["Ta", 0.1333, 0.362, 0.3011], ["O", 0.1453, 0.2808, 0.4514], ["N", 0.5959, 0.4053, 0.6585], ["O", 0.4551, 0.0226, 0.76], ["Ta", 0.9599, 0.4281, 0.5949], ["N", 0.9369, 0.5766, 0.6416], ["O", 0.0328, 0.1402, 0.8401], ["N", 0.4227, 0.7338, 0.6278], ["Ta", 0.1261, 0.575, 0.3813], ["O", 0.4654, 0.8125, 0.7277], ["N", 0.4964, 0.0652, 0.5399], ["O", 0.6744, 0.1018, 0.2906], ["N", 0.7463, 0.8814, 0.7551], ["Ta", 0.9692, 0.2729, 0.4675], ["Ta", 0.7801, 0.9751, 0.432], ["O", 0.9052, 0.901, 0.4461], ["Ta", 0.365, 0.6277, 0.6906], ["O", 0.0118, 0.4479, 0.3222], ["O", 0.4085, 0.2597, 0.5028], ["O", 0.0311, 0.9131, 0.6574], ["O", 0.2894, 0.1399, 0.82], ["Ta", 0.3228, 0.3677, 0.4859], ["O", 0.3589, 0.4742, 0.6474], ["O", 0.2599, 0.3768, 0.5525], ["N", 0.9519, 0.698, 0.4618], ["N", 0.9968, 0.4656, 0.4348], ["N", 0.8611, 0.0876, 0.4977], ["Ta", 0.7443, 0.1123, 0.6519], ["O", 0.7872, 0.2225, 0.587], ["Ta", 0.5854, 0.3817, 0.3726], ["Ta", 0.3999, 0.3175, 0.6627], ["O", 0.2044, 0.239, 0.3206], ["Ta", 0.0841, 0.7881, 0.6343], ["O", 0.8687, 0.4893, 0.5437], ["O", 0.7682, 0.2695, 0.4809], ["O", 0.8252, 0.967, 0.2225], ["N", 0.2796, 0.9215, 0.6056], ["Ta", 0.6911, 0.7981, 0.601], ["O", 0.3942, 0.3528, 0.4131], ["O", 0.6837, 0.4393, 0.4372], ["Ta", 0.6691, 0.7284, 0.3457], ["N", 0.4404, 0.1984, 0.3507], ["O", 0.2394, 0.4945, 0.3536], ["O", 0.8027, 0.9763, 0.6543], ["Ta", 0.7807, 0.0139, 0.2877], ["O", 0.5471, 0.6269, 0.5747], ["Ta", 0.3362, 0.1035, 0.55], ["N", 0.2202, 0.45, 0.237], ["O", 0.5714, 0.1941, 0.8357], ["Ta", 0.8665, 0.8549, 0.705], ["O", 0.9094, 0.8265, 0.8417], ["Ta", 0.882, 0.9683, 0.8165], ["O", 0.874, 0.3231, 0.7979], ["Ta", 0.4578, 0.7449, 0.4559], ["O", 0.2015, 0.8062, 0.6938], ["O", 0.3007, 0.7073, 0.4185], ["N", 0.6038, 0.7594, 0.4091], ["O", 0.0213, 0.0252, 0.7549], ["Ta", 0.4369, 0.9012, 0.5869], ["O", 0.7946, 0.4165, 0.7301], ["O", 0.3613, 0.0008, 0.8997], ["Ta", 0.9819, 0.4206, 0.7374], ["O", 0.177, 0.5378, 0.7068], ["N", 0.9446, 0.2038, 0.2889], ["Ta", 0.0039, 0.8018, 0.395], ["N", 0.8234, 0.3698, 0.2304], ["O", 0.5808, 0.595, 0.8421], ["O", 0.7225, 0.1072, 0.7266], ["Ta", 0.1558, 0.2201, 0.7804], ["Ta", 0.3626, 0.0055, 0.8275], ["O", 0.3452, 0.1239, 0.6926], ["Ta", 0.6889, 0.0998, 0.5197], ["N", 0.8225, 0.5349, 0.8378], ["O", 0.0333, 0.7669, 0.5633], ["Ta", 0.9739, 0.8495, 0.5128], ["O", 0.2903, 0.3767, 0.8245], ["O", 0.4821, 0.5935, 0.7379], ["N", 0.3338, 0.2101, 0.6031], ["O", 0.0587, 0.2967, 0.7508], ["O", 0.1812, 0.857, 0.816], ["Ta", 0.7736, 0.5469, 0.6812], ["O", 0.574, 0.5267, 0.338], ["O", 0.6535, 0.9547, 0.5778], ["Ta", 0.8217, 0.3065, 0.2924], ["Ta", 0.353, 0.5756, 0.5692], ["O", 0.5772, 0.3982, 0.7741], ["N", 0.0929, 0.7198, 0.3612], ["Ta", 0.966, 0.6961, 0.8045], ["N", 0.412, 0.5665, 0.4888], ["O", 0.7314, 0.378, 0.338], ["O", 0.6263, 0.802, 0.2894], ["O", 0.8654, 0.163, 0.4052], ["O", 0.8445, 0.7318, 0.3528], ["N", 0.6024, 0.9472, 0.4679], ["O", 0.0455, 0.591, 0.7744], ["O", 0.3164, 0.3124, 0.7338], ["O", 0.4653, 0.8867, 0.8309], ["O", 0.3813, 0.7531, 0.5313], ["O", 0.152, 0.9963, 0.3948], ["Ta", 0.3768, 0.9784, 0.6926], ["N", 0.7423, 0.7101, 0.6581], ["Ta", 0.4651, 0.4729, 0.79], ["O", 0.0094, 0.3603, 0.5322], ["Ta", 0.7189, 0.3559, 0.8049], ["O", 0.7282, 0.9917, 0.8356], ["Ta", 0.2778, 0.1858, 0.3746], ["Ta", 0.8561, 0.4907, 0.4723], ["O", 0.813, 0.9491, 0.3531], ["N", 0.8241, 0.8338, 0.5526], ["O", 0.9148, 0.3196, 0.665], ["Ta", 0.6165, 0.9489, 0.7708], ["O", 0.153, 0.0154, 0.5171], ["H", 0.178, 0.4207, 0.2015], ["H", 0.8972, 0.036, 0.2008], ["H", 0.3158, 0.5382, 0.2349], ["H", 0.8208, 0.4083, 0.1958], ["H", 0.5051, 0.8841, 0.8635], ["H", 0.2794, 0.9286, 0.9175], ["H", 0.6733, 0.6087, 0.8505], ["H", 0.3147, 0.1989, 0.8501]]}, "definitions": "The barrier for holes is the channel's valence edge less the insulator's, and that for electrons is the insulator's conduction edge less the channel's. By our own rule, the glass's valence edge passes over one filled level for every 20 anions, which in oxides usually puts it 0.2 to 0.7 eV under the highest, and with nitrogen can put it further. Its conduction edge passes over up to as many empty levels that are spread over fewer than ten atoms.", "run_times": ["r²SCAN and HSE06 on the channel in our DFT code, 2 runs (3 to 12 atoms): 8 to 30 s each on 16 vCPUs (AMD EPYC, Intel Xeon).", "melt, quench and vibrations of the glass with PET-MAD, 6 runs (98 atoms): 1,614 to 2,679 s each on 4 vCPUs (AMD EPYC).", "r²SCAN relaxation of the glass in our DFT code, 6 runs (98 atoms): 198 to 735 s each on 16 vCPUs (AMD EPYC, Intel Xeon).", "levels of the glass in our DFT code, once with HSE06 and twice with dielectric-dependent PBE0, 6 runs (98 atoms): 195 to 745 s each on 16 vCPUs (AMD EPYC, Intel Xeon).", "melt and quench of the film with PET-MAD, 16 runs (123 atoms): 758 to 1,588 s each on 4 vCPUs (AMD EPYC, Intel Xeon).", "relaxation of the sheet on the film with PET-MAD and D3, 16 runs (159 atoms): 485 to 645 s each on 4 vCPUs (AMD EPYC).", "r²SCAN+rVV10 relaxation of the stack in our DFT code, 16 runs (159 atoms): 63 to 234 s each on 16 vCPUs (AMD EPYC, Intel Xeon)."]}